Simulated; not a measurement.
{"formula": "K4CeDy3S8", "space_group": "R-3m", "property": "magnetic ground state among collinear orders", "method": {"name": "r²SCAN+rVV10", "program": "our DFT code", "known_error": "On compounds of Ce, Yb and the actinides in our tests, it told rightly whether a magnet has a net moment or is an antiferromagnet in 29 of 41, and gave moments to 30 of 43 that have no magnetic order. Its competing phases and elements may have used any of our builds. Put on one zero, their energies agreed within 0.13 meV per atom in nine of ten, but about one magnetic run in fifty ended in another state."}, "notes": ["The moments are spins alone, and a site's is that within a sphere whose radius is about 0.4 of its atom's shortest bond.", "Dy is calculated as trivalent, with its 4f electrons held in the core, so their moment and levels are left out. Its PAW file is pslibrary's, regenerated with an added f projector that was set by agreement with VASP.", "r²SCAN leaves the 4f electron of trivalent Ce at the Fermi level, which can make an insulator a metal. A partly filled 4f shell has several states in r²SCAN, and a calculation can end in one that is up to 0.1 eV per atom above the lowest.", "Beside the open 4f shell of trivalent Ce, Eu or Yb, the gap in r²SCAN+rVV10 usually opens at the 4f levels, and was 4 to 8 times too narrow in our tests on five oxides.", "The moment on Ce is the spin alone, without the orbital moment, which opposes the spin and is usually larger."], "caution": "Some of these results are doubtful; see the notes after them.", "structure": {"cell": {"a": 8.133, "c": 21.796}, "sites": [["K", "3a", 0, 0, 0], ["K", "9e", 0.5, 0, 0], ["Ce", "3b", 0, 0, 0.5], ["Dy", "9d", 0.5, 0, 0.5], ["S", "6c", 0, 0, 0.2344], ["S", "18h", 0.1621, 0.8379, 0.0979]], "relaxed_in": "r²SCAN+rVV10", "starting_structure": "a calculated one from the Alexandria database"}, "values": {"magnetic_order_without_the_4f_moments_of_Dy": "ferromagnetic", "kind_of_order_is_decided_in_this_method": false, "net_moment_without_the_4f_moments_of_Dy_μB_per_formula_unit": 1.0, "magnetisation_without_the_4f_moments_of_Dy_T": 0.028, "site_moments_without_the_4f_moments_of_Dy_μB": {"Ce": 0.99}, "list_of_orders": [{"order": "spins opposed in 2/3 of the Ce–Ce pairs at 8.13 Å and 1/3 at 8.65 Å", "energy_meV_per_magnetic_atom": -3.0}, {"order": "spins opposed in 2/3 of the Ce–Ce pairs at 8.13 Å and 2/3 at 8.65 Å", "energy_meV_per_magnetic_atom": -0.1}, {"order": "spins opposed in none of the Ce–Ce pairs at 8.13 Å and all at 8.65 Å", "energy_meV_per_magnetic_atom": 0.0}, {"order": "parallel spins", "energy_meV_per_magnetic_atom": 0}]}, "ground_state": {"method": "r²SCAN+rVV10", "program": "our DFT code", "energy_above_hull_meV_per_atom": 6}, "notes_on_the_results": {"notes": ["By their coarse meshes of k-points, the list's energies can be several meV off.", "The magnetic order is undecided, since the lowest states are too close to rank with confidence. One of them has opposed spins and no net moment, and the values are for another.", "No state is clearly lower than this one, of those found from five collinear starts. The list's distances and energies, per Ce, are from rougher runs with fewer k-points, on the structure relaxed from parallel spins. With the full k-points, and relaxed only where that promised a gain, the best other state lies 0.1 meV per Ce lower. That is so slight that parallel spins are shown by convention. The list leaves out the state without moments, which lies at +646."]}}